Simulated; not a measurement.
{"formula": "ZrW2O8", "space_group": "P2_13", "property": "the elastic constants, and the bulk, shear and Young's moduli", "method": {"name": "small strains, starting from the crystal as relaxed in LDA", "program": "our DFT code", "run_in": "LDA", "as_run": ["Our DFT code strained the relaxed crystal, in LDA."], "in_general": "The cell is strained slightly along each independent direction, its atoms are relaxed, and the elastic constants are read from the stresses, in the ground state's own method and magnetic order. The moduli are Hill's means for a dense polycrystal at 0 K. They say how a perfect crystal gives at first, and nothing of when it yields or breaks. Our DFT code, VASP or ABINIT gives the forces and stresses, and our own scripts fit the constants to them. Outside our DFT code they also relax the atoms, and they correct VASP's stress for its cutoff."}, "notes": ["Our DFT code strained the relaxed crystal, in LDA."], "structure": {"cell": {"a": 9.122}, "sites": [["Zr", "4a", 0.2532, 0.2532, 0.2532], ["W", "4a", 0.5912, 0.5912, 0.5912], ["W", "4a", 0.8457, 0.8457, 0.8457], ["O", "4a", 0.4826, 0.4826, 0.4826], ["O", "4a", 0.7358, 0.7358, 0.7358], ["O", "12b", 0.033, 0.8017, 0.814], ["O", "12b", 0.0467, 0.3062, 0.1897]], "relaxed_in": "LDA", "starting_structure": "a measured one from the Crystallography Open Database"}, "values": {"bulk_modulus_in_GPa": 105, "shear_modulus_in_GPa": 28, "Young's_modulus_in_GPa": 78}, "notes_on_the_results": {"notes": ["Elastic constants in GPa (atoms relaxed under strains of about 1%): C₁₁ = 157, C₁₂ = 79.1, C₄₄ = 22.9.", "A polycrystal, by Hill's mean: bulk modulus 105 GPa, shear modulus 28.4 GPa, Young's modulus 78.2 GPa, Poisson's ratio 0.38."]}, "run_times": {"this_calculation": ["Our DFT code, LDA relaxation in a fixed cell for the elastic constants, 3 runs (44 atoms, 32 k-points): from 14 s (5 steps) to 74 s (8 steps) on 16 vCPUs (AMD EPYC), summing to 2.4 min."]}}